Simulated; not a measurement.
{"material": "amorphous SiO₂/largely crystalline HfO₂ with an oxide layer of 75% B and 25% Zr", "family": "dipole layers between amorphous silica and largely crystalline hafnia", "design": {"dopant": "B", "codopant": "Zr", "share": 25}, "added_cations_1e14_per_cm2": {"B": 5.44, "Zr": 1.81}, "method": "Learned potentials made this structure. NEP89 quenched the two films, and PET-MAD relaxed them, and then, with every mass set to 25 u, melted the middle of the stack at 5000 K, held it at 3200 K for 4.5 ps, cooled it to 1400 K in 9 ps and then to 100 K, and relaxed it. r²SCAN at 500 eV (PAW, Γ point, dipole correction) then relaxed it for up to 12 steps, towards 0.12 eV/Å. Atoms tagged 0 stayed where the potentials put them, and those tagged 2 moved as one body. The undoped stacks' and crystalline oxides' values were calculated beforehand in the DFT code, with the same PAW files. A threshold shift is the vacuum step of a blank, which is the same stack with a layer of HfO₂, less this stack's.", "check_against_measurements": "This method missed its check: for six elements, differences between mean shifts were 0.32 V off, where 0.25 was allowed and predicting no change gives 0.44. That supports a large change's direction, and not its size. The other quantities are unchecked. No measured shift was compared for B. No measured shift was compared for Zr.", "limits": "There is no silicon channel, gate metal or fixed charge, and the layer was put at the interface by hand. The potentials have no explicit long-range electrostatics. PET-MAD's energies favour large dipoles more than r²SCAN's do, so it probably exaggerates differences between layers. The slab's free faces can set its gap. The melt's height is fixed by an assumed volume for each oxide, which the added thickness mostly repeats.", "note": "This is one small glass. Its step scatters from glass to glass by 0.6 to 1.2 V, depending on the layer, so only the mean of many is a prediction. A state's shares are as the DFT code divides it among the atoms, and another division would give other shares.", "zero_of_the_shifts": "The blank only adds HfO₂ to HfO₂, which should shift nothing, yet its vacuum step lies 0.26 ± 0.05 V from that of the stack with no layer, for an unknown cause. So the zero of these shifts is unsure by about that much, and those from the blank were mostly more negative than the measured ones. This layer's mean shift is negative from the blank and positive from the stack with no layer, so the calculation doesn't show which way it moves a threshold.", "threshold_shift_of_all_cells_V": {"mean": -0.006, "standard_error": 0.083, "cells": 126, "mean_from_the_stack_with_no_layer": 0.252}, "r2SCAN": {"vacuum_step_hafnia_less_silica_eV": -0.894, "slab_gap_eV": 4.322, "highest_filled_state_shares": {"O": 0.94, "Si": 0.0, "Hf": 0.05, "Zr": 0.0, "B": 0.0}, "lowest_empty_state_shares": {"O": 0.39, "Si": 0.0, "Hf": 0.59, "Zr": 0.01, "B": 0.0}, "threshold_shift_V": -0.16, "largest_force_left_eV_per_angstrom": 0.12, "dopants": {"B": {"effective_coordination_number": 2.97, "oxygen_bond_angstrom": 1.371, "share_of_its_oxygens_on_Si": 0.0, "share_of_its_oxygens_on_Hf": 0.57}, "Zr": {"effective_coordination_number": 4.46, "oxygen_bond_angstrom": 2.036, "share_of_its_oxygens_on_Si": 0.11, "share_of_its_oxygens_on_Hf": 0.67}}, "Si_O_Si_bridges": 47, "oxygens_on_one_Si": 2, "O_O_bonds": 0}, "structure_from_the_learned_potentials": {"cell_angstrom": [10.5, 10.5, 29.0], "elements": "O Si O O O Si Si Si Si O O Si O O Si O O Si O O O Si O O O O O Si Si Si O O O O O Si O Si O Si O O O Si Si O O O Si Si O O Si O Si O O O O O O Si O O Si O O O O O O Si Hf O O Hf O Hf O Hf O O Hf O Hf O O O O O Hf Hf Hf O O Hf O O O Hf O Hf O Hf O O O O Hf Hf Hf Hf O Hf O O O Hf O O O O O Hf O Hf O O O O Hf O O O O Hf O O O O O Hf O O O O O O O O Zr B O O B O O O B Zr B B B O O", "tags": "000101101000011110101101111000110100010111000001100111101000011001010111222211211122221111112221221122221111221112222112212122111112211121222211111111111111111111111", "positions_angstrom": [[9.705, 2.914, 5.35], [5.353, 4.503, 6.761], [2.316, 9.972, 5.875], [6.3, 3.824, 10.779], [0.91, 6.389, 7.691], [9.276, 6.294, 11.873], [4.7, 0.837, 11.247], [0.956, 6.766, 6.092], [1.644, 7.138, 11.689], [6.154, 0.969, 7.957], [7.594, 1.298, 5.788], [10.492, 2.656, 8.501], [0.578, 3.699, 7.405], [7.602, 8.604, 10.393], [5.449, 3.41, 12.106], [1.555, 7.291, 10.08], [2.119, 10.063, 10.207], [9.18, 1.547, 6.127], [5.409, 10.218, 10.263], [6.654, 5.392, 6.382], [1.242, 3.571, 11.714], [2.184, 10.004, 11.811], [1.204, 1.643, 8.879], [0.842, 0.168, 12.402], [8.157, 7.263, 12.586], [5.581, 1.775, 12.196], [9.344, 4.684, 12.136], [7.882, 5.614, 7.387], [3.874, 9.891, 6.412], [2.011, 6.292, 8.877], [0.174, 6.971, 12.311], [6.364, 6.307, 9.98], [5.508, 2.968, 6.244], [2.548, 5.874, 12.076], [10.183, 0.298, 5.777], [0.75, 9.684, 6.341], [4.953, 0.424, 5.709], [7.713, 7.176, 9.654], [9.308, 1.839, 7.726], [2.528, 4.462, 11.258], [10.045, 0.093, 10.163], [3.89, 3.749, 11.725], [0.666, 5.363, 5.268], [6.073, 1.426, 6.391], [3.725, 6.947, 6.574], [9.153, 5.271, 6.543], [5.13, 4.514, 8.382], [2.32, 4.873, 9.668], [10.137, 3.43, 11.436], [10.303, 4.247, 6.084], [4.221, 5.457, 6.117], [9.951, 3.402, 9.823], [0.914, 0.103, 9.274], [8.772, 9.938, 12.362], [6.314, 4.748, 9.482], [3.804, 10.355, 7.976], [9.553, 2.017, 11.99], [2.442, 7.147, 5.638], [4.506, 8.368, 6.337], [0.769, 9.697, 7.974], [0.193, 8.203, 5.875], [7.685, 8.759, 12.02], [6.299, 9.153, 12.721], [7.91, 7.113, 8.038], [4.909, 0.551, 8.926], [2.301, 8.474, 12.334], [7.689, 4.542, 8.608], [4.186, 1.677, 9.9], [3.37, 6.848, 8.17], [3.593, 0.176, 12.265], [9.036, 6.455, 10.279], [9.872, 0.448, 11.744], [0.908, 6.572, 23.293], [0.9, 2.57, 21.725], [0.908, 5.095, 21.909], [4.406, 1.318, 23.305], [9.595, 3.675, 20.067], [2.717, 10.292, 18.338], [2.658, 5.422, 23.725], [0.767, 2.251, 19.566], [7.322, 0.514, 19.103], [2.236, 5.679, 16.573], [6.155, 3.982, 22.199], [6.158, 0.17, 23.732], [0.904, 1.315, 23.305], [7.904, 10.349, 21.911], [8.791, 1.063, 16.854], [8.306, 2.516, 15.045], [4.142, 8.798, 17.928], [1.1, 3.376, 18.014], [6.104, 4.97, 18.304], [4.254, 2.444, 19.685], [7.906, 6.571, 23.296], [4.402, 7.819, 21.717], [0.906, 10.35, 21.903], [7.655, 7.089, 16.392], [2.655, 2.612, 23.679], [7.901, 2.572, 21.719], [7.247, 3.345, 17.772], [9.26, 10.314, 18.309], [6.158, 7.861, 23.673], [7.905, 1.32, 23.303], [4.407, 10.346, 21.916], [2.656, 3.98, 22.203], [7.862, 6.022, 18.081], [2.698, 9.006, 20.093], [2.589, 1.27, 19.732], [6.016, 3.982, 13.477], [6.156, 9.233, 22.201], [9.655, 9.236, 22.189], [5.189, 9.217, 14.35], [2.524, 4.678, 18.25], [9.405, 7.092, 15.48], [4.406, 6.566, 23.3], [2.65, 7.864, 23.67], [9.648, 2.616, 23.681], [7.902, 7.821, 21.71], [0.972, 7.706, 19.595], [2.59, 6.454, 19.379], [9.657, 5.426, 23.723], [4.405, 5.095, 21.91], [1.58, 8.415, 17.713], [9.656, 7.867, 23.66], [4.481, 7.622, 19.549], [4.402, 2.568, 21.72], [2.654, 9.232, 22.195], [2.622, 3.737, 20.147], [9.507, 1.249, 19.703], [9.967, 6.474, 19.556], [6.068, 9.149, 19.966], [8.199, 7.355, 19.586], [9.657, 0.172, 23.721], [6.156, 5.42, 23.724], [9.69, 8.981, 19.976], [3.324, 8.472, 14.899], [7.991, 2.612, 19.51], [2.651, 0.17, 23.724], [6.173, 6.476, 19.825], [7.905, 5.099, 21.908], [0.908, 7.821, 21.707], [6.153, 2.612, 23.674], [9.654, 3.984, 22.204], [6.139, 3.591, 20.064], [6.204, 8.133, 15.522], [0.753, 0.363, 18.205], [1.118, 7.804, 14.959], [1.605, 10.146, 14.841], [5.086, 0.382, 15.222], [3.473, 0.959, 16.886], [4.312, 3.761, 18.176], [6.61, 3.494, 15.364], [1.988, 8.849, 14.795], [4.594, 6.354, 17.804], [6.543, 5.352, 16.1], [0.282, 10.443, 15.167], [4.983, 0.63, 19.163], [10.272, 1.167, 15.013], [8.17, 8.52, 17.86], [6.128, 10.421, 19.366], [3.094, 7.379, 16.756], [10.31, 8.06, 15.364], [9.092, 1.604, 15.654], [4.474, 1.32, 16.046], [9.981, 9.389, 15.616], [4.975, 2.578, 15.912]]}, "structure_after_r2SCAN": {"cell_angstrom": [10.5, 10.5, 29.0], "elements": "O Si O O O Si Si Si Si O O Si O O Si O O Si O O O Si O O O O O Si Si Si O O O O O Si O Si O Si O O O Si Si O O O Si Si O O Si O Si O O O O O O Si O O Si O O O O O O Si Hf O O Hf O Hf O Hf O O Hf O Hf O O O O O Hf Hf Hf O O Hf O O O Hf O Hf O Hf O O O O Hf Hf Hf Hf O Hf O O O Hf O O O O O Hf O Hf O O O O Hf O O O O Hf O O O O O Hf O O O O O O O O Zr B O O B O O O B Zr B B B O O", "tags": "000101101000011110101101111000110100010111000001100111101000011001010111222211211122221111112221221122221111221112222112212122111112211121222211111111111111111111111", "positions_angstrom": [[9.705, 2.914, 5.35], [5.353, 4.503, 6.761], [2.316, 9.972, 5.875], [6.311, 3.843, 10.802], [0.91, 6.389, 7.691], [9.291, 6.322, 11.862], [4.669, 0.861, 11.236], [0.956, 6.766, 6.092], [1.661, 7.156, 11.686], [6.154, 0.969, 7.957], [7.594, 1.298, 5.788], [10.492, 2.656, 8.501], [0.578, 3.699, 7.405], [7.558, 8.607, 10.389], [5.473, 3.403, 12.135], [1.555, 7.293, 10.077], [2.085, 10.053, 10.207], [9.18, 1.547, 6.127], [5.361, 10.209, 10.272], [6.654, 5.392, 6.382], [1.256, 3.577, 11.707], [2.154, 10.024, 11.812], [1.204, 1.643, 8.879], [0.778, 0.13, 12.385], [8.171, 7.283, 12.578], [5.597, 1.767, 12.166], [9.371, 4.713, 12.117], [7.882, 5.614, 7.387], [3.874, 9.891, 6.412], [2.011, 6.292, 8.877], [0.185, 7.009, 12.303], [6.36, 6.305, 9.971], [5.508, 2.968, 6.244], [2.557, 5.886, 12.08], [10.183, 0.298, 5.777], [0.75, 9.684, 6.341], [4.953, 0.424, 5.709], [7.703, 7.184, 9.65], [9.308, 1.839, 7.726], [2.548, 4.468, 11.268], [10.01, 0.114, 10.137], [3.912, 3.763, 11.751], [0.666, 5.363, 5.268], [6.073, 1.426, 6.391], [3.725, 6.947, 6.574], [9.153, 5.271, 6.543], [5.13, 4.514, 8.382], [2.332, 4.882, 9.676], [10.152, 3.448, 11.428], [10.303, 4.247, 6.084], [4.221, 5.457, 6.117], [9.962, 3.422, 9.813], [0.894, 0.105, 9.273], [8.694, 9.985, 12.323], [6.314, 4.743, 9.488], [3.804, 10.355, 7.976], [9.552, 2.039, 11.972], [2.442, 7.147, 5.638], [4.506, 8.368, 6.337], [0.769, 9.697, 7.974], [0.193, 8.203, 5.875], [7.65, 8.764, 12.016], [6.26, 9.095, 12.742], [7.91, 7.113, 8.038], [4.909, 0.551, 8.926], [2.321, 8.492, 12.334], [7.689, 4.542, 8.608], [4.199, 1.704, 9.873], [3.37, 6.848, 8.17], [3.517, 0.282, 12.237], [9.039, 6.486, 10.272], [9.825, 0.463, 11.719], [0.912, 6.522, 23.359], [0.904, 2.52, 21.791], [0.912, 5.045, 21.975], [4.41, 1.268, 23.372], [9.601, 3.643, 20.135], [2.718, 10.246, 18.411], [2.662, 5.372, 23.792], [0.793, 2.201, 19.634], [7.337, 0.457, 19.123], [2.133, 5.61, 16.67], [6.16, 3.931, 22.265], [6.162, 0.12, 23.798], [0.908, 1.265, 23.371], [7.908, 10.299, 21.977], [8.878, 0.81, 16.773], [8.364, 2.423, 15.103], [4.087, 8.691, 17.969], [1.139, 3.318, 18.095], [6.086, 4.924, 18.329], [4.286, 2.379, 19.754], [7.91, 6.521, 23.362], [4.407, 7.769, 21.784], [0.91, 10.3, 21.97], [7.806, 6.988, 16.452], [2.659, 2.562, 23.746], [7.905, 2.522, 21.786], [7.266, 3.284, 17.812], [9.282, 10.264, 18.39], [6.163, 7.811, 23.739], [7.909, 1.27, 23.37], [4.411, 10.296, 21.983], [2.66, 3.93, 22.27], [7.872, 5.956, 18.168], [2.694, 8.948, 20.149], [2.622, 1.216, 19.809], [6.05, 3.925, 13.525], [6.16, 9.183, 22.267], [9.659, 9.186, 22.256], [5.295, 9.092, 14.461], [2.574, 4.617, 18.318], [9.526, 6.922, 15.477], [4.411, 6.516, 23.367], [2.654, 7.814, 23.737], [9.652, 2.566, 23.748], [7.906, 7.771, 21.777], [0.934, 7.647, 19.681], [2.55, 6.404, 19.458], [9.661, 5.376, 23.789], [4.409, 5.045, 21.976], [1.484, 8.371, 17.78], [9.66, 7.817, 23.727], [4.43, 7.542, 19.602], [4.407, 2.518, 21.786], [2.659, 9.182, 22.262], [2.667, 3.691, 20.209], [9.503, 1.234, 19.737], [9.92, 6.437, 19.703], [6.104, 9.076, 19.997], [8.161, 7.321, 19.655], [9.661, 0.122, 23.787], [6.16, 5.37, 23.79], [9.685, 8.952, 20.053], [3.42, 8.37, 14.933], [8.004, 2.593, 19.581], [2.656, 0.12, 23.79], [6.137, 6.423, 19.853], [7.91, 5.049, 21.974], [0.912, 7.771, 21.773], [6.157, 2.562, 23.741], [9.658, 3.933, 22.271], [6.143, 3.552, 20.118], [6.4, 8.09, 15.605], [0.775, 0.341, 18.318], [1.248, 7.68, 14.988], [1.672, 10.031, 14.754], [5.094, 0.274, 15.26], [3.512, 0.876, 16.939], [4.333, 3.647, 18.208], [6.676, 3.412, 15.431], [2.093, 8.744, 14.754], [4.488, 6.222, 17.871], [6.593, 5.293, 16.156], [0.31, 10.3, 14.948], [4.998, 0.553, 19.226], [10.309, 1.042, 14.908], [8.277, 8.433, 17.89], [6.152, 10.348, 19.402], [2.955, 7.312, 16.818], [10.384, 7.91, 15.216], [9.154, 1.442, 15.609], [4.512, 1.223, 16.093], [9.974, 9.222, 15.19], [5.052, 2.468, 15.951]]}, "run_times": ["melt and quench of 2 cells with the learned potential PET-MAD, 64 runs (165 atoms): 2,003 to 8,393 s each on 4 vCPUs (AMD EPYC, Intel Xeon).", "r²SCAN relaxation, 128 runs (165 atoms): 113 to 844 s each on 16 vCPUs (AMD EPYC, Intel Xeon).", "HSE06 single point, 4 runs (165 atoms): 447 to 680 s each on 16 vCPUs (AMD EPYC, Intel Xeon)."]}